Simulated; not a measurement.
{"formula": "LaAg2Al2", "space_group": "I4/mmm", "property": "relaxed structure and formation energy", "method": {"name": "r²SCAN", "program": "dft", "known_error": "On alloys and other crystals with few anions or none in our tests, it missed measured formation enthalpies by 0.05 eV per atom and volumes by 1.5% on average. Its competing phases and elements may have used any of our builds. Put on one zero, their energies agreed within 0.13 meV per atom in nine of ten, but about one magnetic run in fifty ended in another state."}, "notes": ["A learned potential took the relaxation's first steps, and DFT finished it. No distortion of lower symmetry was looked for, except any that an order of spins or orbitals brings, so the crystal may be unstable against one.", "The hull is built from a list of measured and predicted phases of these elements, in the same method. Most of those were relaxed by a learned potential and then loosely by DFT, which in a few left the potential's cell as it was.", "In our tests the cohesive energies of 22 transition metals missed by 0.4 eV per atom on average, and a compound carries its elements' errors in proportion.", "The states at the Fermi level are averaged over about 0.1 eV.", "The formation energy is relative to double hcp La, fcc Ag and fcc Al."], "structure": {"cell": {"a": 4.534, "c": 10.464}, "sites": [["La", "2a", 0, 0, 0], ["Ag", "4d", 0, 0.5, 0.25], ["Al", "4e", 0, 0, 0.3774]], "relaxed_in": "r²SCAN", "before_relaxation": {"source": "a calculated one from the Alexandria database", "space_group": "I4/mmm", "cell": {"a": 4.539, "c": 10.557}, "sites": [["La", "2a", 0, 0, 0], ["Ag", "4d", 0, 0.5, 0.25], ["Al", "4e", 0, 0, 0.3789]]}}, "values": {"formation_energy_eV_per_atom": -0.374, "energy_above_hull_meV_per_atom": 29, "cohesive_energy_eV_per_atom": 3.74, "band_gap_eV": 0.0, "states_at_fermi_level_per_eV_per_atom": 0.52, "unenhanced_sommerfeld_coefficient_mJ_per_K2_per_mol_of_atoms": 1.22, "density_g_per_cm3": 6.31, "volume_Å3_per_atom": 21.51, "magnetic_order": "none", "dimensions_of_bonding": 3, "is_polar": false, "nearest_neighbours_Å": {"Al–Al": 2.57, "Ag–Al": 2.63, "La–Al": 3.45}, "neighbours": {"La": "8 Al at 3.45 Å and 8 Ag at 3.46 Å", "Ag": "4 Al at 2.63 Å, 4 Ag at 3.21 Å and 4 La at 3.46 Å [distorted cuboctahedron]", "Al": "1 Al at 2.57 Å, 4 Ag at 2.63 Å and 4 La at 3.45 Å"}, "lowest_mixture_of_other_formulas": [{"formula": "La2Ag5Al5", "space_group": "Pmmm", "share_of_atoms": 0.8, "formation_energy_eV_per_atom": -0.394, "structure_is_from": "Alexandria"}, {"formula": "LaAgAl", "space_group": "Imm2", "share_of_atoms": 0.2, "formation_energy_eV_per_atom": -0.439, "structure_is_by_analogy": true}], "energy_above_that_mixture_meV_per_atom": 29}, "notes_on_the_results": {"notes": ["Another structure of this formula, one from Alexandria in space group P4/nmm, lies 5 meV per atom below the crystal, which counts as a tie, and has nearly the same volume.", "No lower state came from starting with parallel or opposed spins. The first, coarse run had moments, which died in the relaxation."]}, "run_times": {"relaxation_and_ground_state": ["The learned potential PET-MAD, first guess at the structure, which DFT may not use (5 atoms): 10 s on 4 vCPUs (AMD EPYC).", "r²SCAN single point, 8 runs: from 5 s (5 atoms, 288 k-points, light settings) to 22 s (10 atoms, 144 k-points, spin-polarised, light settings) on 4 vCPUs, summing to 86 s.", "r²SCAN single point (10 atoms, 144 k-points, spin-polarised, light settings): 6 s on 16 vCPUs (AMD EPYC).", "r²SCAN relaxation, 3 runs (5 atoms): from 14 s (400 k-points, spin-polarised, 6 steps) to 29 s (864 k-points, 5 steps) on 4 vCPUs (AMD EPYC), summing to 61 s.", "r²SCAN single point with band energies (5 atoms, 400 k-points, bands at 199 k-points): 14 s on 4 vCPUs (AMD EPYC).", "Together these used 13 vCPU-minutes."]}}